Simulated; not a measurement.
{"formula": "ZnSe", "crystal": "ZnSe", "space_group": "F-43m", "property": "how much a point defect lowers the lattice thermal conductivity", "of": {"defect": "Ge on Zn's site", "site": "4a (0, 0, 0)", "charge": 0, "unpaired_electrons": 0, "guest's_distance_from_that_site_in_r²SCAN_Å": 0.0, "masses_amu": {"Ge": 72.6, "Zn": 65.4}, "1e20_per_cm3_as_percent_of_the_atoms": 0.23}, "series": ["Defects on Zn's site in ZnSe, at a charge of 0, as scatterers of heat", "Ge on Zn's site in ZnSe, at each charge, as a scatterer of heat", "Ge on Zn's site in different crystals, at a charge of 0, as a scatterer of heat"], "method": {"programs": "VASP 6.6.1 for the forces, phono3py 4.13 for three-phonon scattering and the Boltzmann equation, FourPhonon 1.3 for four-phonon scattering, and our own scripts for the sum over the three lowest branches, isotope scattering (by Tamura's formula), relaxations, force constants and T-matrix", "steps": ["The defect's spin and starting structure were taken from a separate search of ours in VASP, among several structures. By that search's energies in r²SCAN, set against HSE06's band edges, this is its stable charge for Fermi levels from 1.27 to 2.42 eV above the valence-band top, in a gap of 2.42 eV.", "It was relaxed in r²SCAN in supercells of 64 and 216 sites, and from r²SCAN's structure in HSE06 and in PBEsol in 64, each at that method's own lattice constants. Since one k-point can distort a defect in the small supercell, r²SCAN relaxed it there with 4 symmetric ones, and the force that one alone then leaves was taken out of the other two methods' relaxations. Its distances and stretching constants are given for the large supercell in r²SCAN, and for the small one in the other two.", "In each of those, force constants were calculated for the guest and its first neighbours, and for any far-moved or spin-bearing atoms and their neighbours, by moves of ±0.02 Å, with symmetry used for equivalent atoms. In r²SCAN's small supercell that was done for the nearest 17 atoms, out to about the second neighbours, and every method takes the outer ones' part from there. HSE06 and PBEsol take the change from the small supercell to the large one from r²SCAN. Further out, to about 11 Å, the change in the force constants comes from the defect's strain and the pure crystal's third-order constants.", "Each phonon's rate of scattering is the T-matrix's, which holds to all orders for one defect in an endless crystal (after Mingo and others, 2010). It's averaged over the defect's orientations, multiplied by the concentration, and added to the phonon's other rates. A rate that is given for a frequency is a weighted mean over the phonons within about 12% of it, each scaled to it as the fourth power (or within about 20% and as the square, for the pure crystal's). So near a sharp resonance it can be far from the rate at that very frequency. Mass and bonds interfere, so their separate parts don't add up to the whole. A resonance here is a frequency at which one scattering channel's phase shift rises through an odd multiple of π/2, where that channel scatters as strongly as it can. It may be sharp or very broad, and is counted only if the shift goes on by at least 0.1π before it falls back. The shifts are found with the crystal's spectrum smoothed over about 0.2% of its highest frequency, so a resonance that needs a sharper feature of that spectrum, such as a flat band's edge, isn't counted. In 200 tests on coarser grids of frequencies and wavevectors, 96% gave the same result within 3%. In the others the lowest resonance moved by up to 60%, or was found on only one grid.", "The pure crystal was relaxed in each method, at 0 K and with no thermal expansion. HSE06's was relaxed in r²SCAN with the hybrid's change in the forces and stress added, as found in a supercell of 64 atoms.", "Its harmonic force constants come from moving each atom by ±0.02 Å, in r²SCAN in a supercell of 216 atoms. HSE06's and PBEsol's are those, plus the method's own difference from r²SCAN in 64 atoms. Each supercell has one k-point, away from Γ, and a cutoff of 420 eV. The dipoles' long-range part has VASP's Born charges in PBEsol, and the electronic permittivity in r²SCAN from our DFT code. It's multiplied by 1.04 in HSE06 and 0.86 in PBEsol, as fitted to their distant force constants.", "Its third- and fourth-order constants were fitted to the forces in small, randomly shaken supercells, in r²SCAN and in PBEsol. HSE06 has no fit of its own. It takes r²SCAN's, with the third order multiplied by 0.97, the ratio of the two methods' cubic forces in one shaken supercell.", "The conductivity is the lattice's alone, with three-phonon, four-phonon and natural isotope scattering, and is a mean over directions unless one is named. Relaxation times were summed over a mesh of 29,791 wavevectors, except in the three lowest branches, which our own script summed over 6,000 distinct ones that crowd towards Γ. There the three- and four-phonon rates are interpolated, with the three-phonon ones near Γ calculated on meshes two and four times as fine. For longer waves than were calculated, both are taken to fall as the square of the frequency. What the full solution of the Boltzmann equation adds to the relaxation times' result was taken from a mesh of 9,261 wavevectors, and the tunnelling between branches was added."], "known_error": "This method missed our pass mark against measurements at 300 K. For 11 impurities that give few free carriers, r²SCAN's added thermal resistivity is typically off by a factor of 1.6, either way, where the mark was 1.5. The worst three are off by 2.5 to 3, and the conductivity itself typically by 22%. Of 21 pairs of their samples that differ clearly, 15 are in the right order. A twelfth impurity gave no result. The change in the force constants is cut off beyond the nearest atoms, in every method alike. Against r²SCAN's own forces for a frozen sound wave, on ten dopants, that put the bonds' part of the scattering off by about 10% in the middle of the acoustic band, and by a typical factor of 1.5 (2.7 at worst) at the lowest frequencies tested, either way. Against published calculations of 12 defects, r²SCAN's added resistivity is within 40% for nine. For three shallow dopants it's about two to four times smaller than theirs, which we haven't explained."}, "results": {"r²SCAN": {"mean_conductivity_at_300_K_W_per_m_K": {"pure": 18.6, "1e17 per cm³": 18.6, "1e18 per cm³": 18.1, "1e19 per cm³": 15.8, "1e20 per cm³": 10.5, "1e21 per cm³": 4.81}, "defects_per_cm3_that_lower_it_by": {"a tenth": 5.1e+18, "half": 1.6e+20}, "with_1e20_defects_per_cm3": {"fall_at_300_K_percent": 44, "added_thermal_resistivity_at_300_K_m_K_per_kW": 41, "conductivity_at_300_K_with_part_of_the_scattering_W_per_m_K": {"the change of mass alone": 18.6, "the change of the bonds alone": 10.5}, "other_conductivities_W_per_m_K": {"at 200 K": {"pure": 30.1, "with_defects": 14.6}, "at 400 K": {"pure": 13.2, "with_defects": 8.17}, "at 600 K": {"pure": 8.05, "with_defects": 5.56}, "with boundaries that limit free paths to 20 nm, at 300 K": {"pure": 4.23, "with_defects": 3.37}, "with boundaries that limit free paths to 100 nm, at 300 K": {"pure": 8.59, "with_defects": 5.65}, "with boundaries that limit free paths to 1000 nm, at 300 K": {"pure": 14.4, "with_defects": 7.91}}, "below_which_half_of_the_heat_is_carried_by_relaxation_times_at_300_K": {"frequency_THz": {"pure": 1.4}, "free_path_nm": {"pure": 110}}, "mean_scattering_rates_of_phonons_at_300_K_per_ns": {"0.5 THz": {"by_the_defects": 0.92, "by_their_mass_alone": 0.00023, "by_their_bonds_alone": 0.91, "in_the_pure_crystal": 4.4}, "1 THz": {"by_the_defects": 110, "by_their_mass_alone": 0.0054, "by_their_bonds_alone": 100, "in_the_pure_crystal": 9.2}, "1.5 THz": {"by_the_defects": 75, "by_their_mass_alone": 0.061, "by_their_bonds_alone": 77, "in_the_pure_crystal": 32}, "2 THz": {"by_the_defects": 48, "by_their_mass_alone": 0.49, "by_their_bonds_alone": 47, "in_the_pure_crystal": 72}}}, "lowest_resonance": {"frequency_THz": 1.2}, "the_guest's_neighbours": [{"to": "4 Se", "distance_Å": 2.68, "stretching_constant_eV_per_Å2": 3.5}], "Zn's_neighbours_in_the_pure_crystal": [{"to": "4 Se", "distance_Å": 2.45, "stretching_constant_eV_per_Å2": 3.9}], "principal_stiffnesses_against_moving_that_atom_alone_eV_per_Å2": {"Ge": [6.4, 6.4, 6.4], "Zn in the pure crystal": [6.2, 6.2, 6.2]}}, "HSE06": {"mean_conductivity_at_300_K_W_per_m_K": {"pure": 17.9, "1e17 per cm³": 17.8, "1e18 per cm³": 17.5, "1e19 per cm³": 15.4, "1e20 per cm³": 10.2, "1e21 per cm³": 4.64}, "defects_per_cm3_that_lower_it_by": {"a tenth": 6.1e+18, "half": 1.6e+20}, "with_1e20_defects_per_cm3": {"fall_at_300_K_percent": 43, "added_thermal_resistivity_at_300_K_m_K_per_kW": 42, "conductivity_at_300_K_with_part_of_the_scattering_W_per_m_K": {"the change of mass alone": 17.8, "the change of the bonds alone": 10.3}, "other_conductivities_W_per_m_K": {"at 200 K": {"pure": 29.0, "with_defects": 14.3}, "at 400 K": {"pure": 12.7, "with_defects": 7.99}, "at 600 K": {"pure": 7.69, "with_defects": 5.41}, "with boundaries that limit free paths to 20 nm, at 300 K": {"pure": 4.2, "with_defects": 3.35}, "with boundaries that limit free paths to 100 nm, at 300 K": {"pure": 8.48, "with_defects": 5.6}, "with boundaries that limit free paths to 1000 nm, at 300 K": {"pure": 14.0, "with_defects": 7.83}}, "below_which_half_of_the_heat_is_carried_by_relaxation_times_at_300_K": {"frequency_THz": {"pure": 1.5}, "free_path_nm": {"pure": 100}}, "mean_scattering_rates_of_phonons_at_300_K_per_ns": {"0.5 THz": {"by_the_defects": 0.84, "by_their_mass_alone": 0.00024, "by_their_bonds_alone": 0.83, "in_the_pure_crystal": 4.5}, "1 THz": {"by_the_defects": 78, "by_their_mass_alone": 0.0056, "by_their_bonds_alone": 73, "in_the_pure_crystal": 9.8}, "1.5 THz": {"by_the_defects": 80, "by_their_mass_alone": 0.062, "by_their_bonds_alone": 83, "in_the_pure_crystal": 32}, "2 THz": {"by_the_defects": 47, "by_their_mass_alone": 0.49, "by_their_bonds_alone": 47, "in_the_pure_crystal": 69}}}, "lowest_resonance": {"frequency_THz": 1.2}, "the_guest's_neighbours": [{"to": "4 Se", "distance_Å": 2.67, "stretching_constant_eV_per_Å2": 3.6}], "Zn's_neighbours_in_the_pure_crystal": [{"to": "4 Se", "distance_Å": 2.47, "stretching_constant_eV_per_Å2": 3.8}], "principal_stiffnesses_against_moving_that_atom_alone_eV_per_Å2": {"Ge": [6.5, 6.5, 6.5], "Zn in the pure crystal": [6.1, 6.1, 6.1]}}, "PBEsol": {"mean_conductivity_at_300_K_W_per_m_K": {"pure": 18.7, "1e17 per cm³": 18.6, "1e18 per cm³": 18.0, "1e19 per cm³": 15.4, "1e20 per cm³": 10.6, "1e21 per cm³": 5.27}, "defects_per_cm3_that_lower_it_by": {"a tenth": 4e+18, "half": 1.6e+20}, "with_1e20_defects_per_cm3": {"fall_at_300_K_percent": 43, "added_thermal_resistivity_at_300_K_m_K_per_kW": 41, "conductivity_at_300_K_with_part_of_the_scattering_W_per_m_K": {"the change of mass alone": 18.6, "the change of the bonds alone": 10.6}, "other_conductivities_W_per_m_K": {"at 200 K": {"pure": 30.5, "with_defects": 15.0}, "at 400 K": {"pure": 13.2, "with_defects": 8.11}, "at 600 K": {"pure": 7.96, "with_defects": 5.45}, "with boundaries that limit free paths to 20 nm, at 300 K": {"pure": 3.87, "with_defects": 3.15}, "with boundaries that limit free paths to 100 nm, at 300 K": {"pure": 7.84, "with_defects": 5.3}, "with boundaries that limit free paths to 1000 nm, at 300 K": {"pure": 13.8, "with_defects": 7.57}}, "below_which_half_of_the_heat_is_carried_by_relaxation_times_at_300_K": {"frequency_THz": {"pure": 1.2}, "free_path_nm": {"pure": 190}}, "mean_scattering_rates_of_phonons_at_300_K_per_ns": {"0.5 THz": {"by_the_defects": 0.87, "by_their_mass_alone": 0.00025, "by_their_bonds_alone": 0.86, "in_the_pure_crystal": 3.9}, "1 THz": {"by_the_defects": 130, "by_their_mass_alone": 0.0063, "by_their_bonds_alone": 110, "in_the_pure_crystal": 8.0}, "1.5 THz": {"by_the_defects": 65, "by_their_mass_alone": 0.091, "by_their_bonds_alone": 66, "in_the_pure_crystal": 42}, "2 THz": {"by_the_defects": 41, "by_their_mass_alone": 0.56, "by_their_bonds_alone": 41, "in_the_pure_crystal": 100}}}, "lowest_resonance": {"frequency_THz": 1.1}, "the_guest's_neighbours": [{"to": "4 Se", "distance_Å": 2.65, "stretching_constant_eV_per_Å2": 3.9}], "Zn's_neighbours_in_the_pure_crystal": [{"to": "4 Se", "distance_Å": 2.44, "stretching_constant_eV_per_Å2": 4.1}], "principal_stiffnesses_against_moving_that_atom_alone_eV_per_Å2": {"Ge": [6.6, 6.6, 6.6], "Zn in the pure crystal": [6.3, 6.3, 6.3]}}}, "agreement": "At 300 K, 1e20 of these defects per cm³ lower the mean conductivity by 44% in r²SCAN, 43% in HSE06 and 43% in PBEsol. So the methods agree closely on the added resistivity, whose largest value is 1.01 times the smallest. Beside that of the Zn that it replaces, the guest's mean stiffness is 3% higher in r²SCAN, 6% higher in HSE06 and 4% higher in PBEsol. In every method the change of the bonds alone scatters more than that of mass. The lowest resonance is at 1.2 THz in r²SCAN, 1.2 THz in HSE06 and 1.1 THz in PBEsol.", "structure": {"host": {"cell_in_Å": {"r²SCAN": {"a": 5.667}, "HSE06": {"a": 5.701}, "PBEsol": {"a": 5.64}}, "sites_in_r²SCAN": [["Zn", "4a", 0.0, 0.0, 0.0], ["Se", "4c", 0.25, 0.25, 0.25]], "starting_structure": "a measured one from the Crystallography Open Database"}, "the_guest's_place_in_r²SCAN_as_fractions_of_the_cell": [0.0, 0.0, 0.0], "nearby_atoms_in_r²SCAN_in_Å_from_the_guest_with_x_along_a_and_y_in_the_plane_of_a_and_b": [["Ge", 0.0, 0.0, 0.0], ["Se", 1.55, 1.55, 1.54], ["Se", -1.54, -1.54, 1.54], ["Se", -1.54, 1.55, -1.55], ["Se", 1.55, -1.54, -1.55], ["Zn", 2.88, 2.88, 0.0], ["Zn", -2.88, -2.88, 0.0], ["Zn", -2.88, 0.0, -2.88], ["Zn", 0.0, 2.88, -2.88], ["Zn", 2.88, 0.0, 2.88], ["Zn", 0.0, -2.88, 2.88], ["Zn", 2.88, -2.88, 0.0], ["Zn", 0.0, -2.88, -2.88], ["Zn", 2.88, 0.0, -2.88], ["Zn", -2.88, 2.88, 0.0], ["Zn", -2.88, 0.0, 2.88], ["Zn", 0.0, 2.88, 2.88]]}, "notes": {"on all the methods": ["These values are for this defect alone, spread at random, with no clusters or precipitates. The higher concentrations may be far more than the crystal can dissolve.", "Spin–orbit coupling is left out.", "In r²SCAN, the added resistivity at 1e20 per cm³ changes by 2.2% without the finest mesh of wavevectors, by relaxation times, and by 0.71% if the second neighbours' own force constants come from the strain alone.", "In the small supercell, one k-point leaves a force of up to 0.12 eV/Å in r²SCAN on the structure that was relaxed with several. So the defect feels its periodic images strongly there, and the other methods' differences from r²SCAN are less sure.", "The pure crystal's own force constants and scattering rates were calculated once beforehand, in 722 core-hours, which the runs below leave out."], "on r²SCAN": ["Left free, it lost some of the symmetry of r²SCAN's structure in the small supercell, but gained under 1 meV by that. The single k-point lacks that symmetry too and is the likely cause, so it was relaxed again with the symmetry held, and that is the structure used."], "on PBEsol": ["Left free, it lost some of the symmetry of r²SCAN's structure in the small supercell, but gained only 1 meV by that. The single k-point lacks that symmetry too and is the likely cause, so it was relaxed again with the symmetry held, and that is the structure used."]}, "run_times": ["r²SCAN relaxation in VASP, 4 runs (64 to 216 atoms): 363 to 4,886 s each on 32 vCPUs (AMD EPYC, Intel Xeon).", "r²SCAN relaxation in VASP (64 atoms): 203 s on 16 vCPUs (AMD EPYC).", "r²SCAN force constants in VASP, 2 runs (64 atoms): 719 to 1,482 s each on 16 vCPUs (Intel Xeon).", "the change in the force constants, and the supercell's stability, 8 runs: 1 to 3 s each on 4 vCPUs (AMD EPYC).", "r²SCAN force constants in VASP, 2 runs (216 atoms): 6,314 to 7,131 s each on 32 vCPUs (AMD EPYC, Intel Xeon).", "the T-matrix, and the Boltzmann equation in phono3py, 3 runs: 306 to 452 s each on 16 vCPUs (Intel Xeon).", "the scattering's phase shifts, for any resonances, 3 runs: 94 to 126 s each on 16 vCPUs (AMD EPYC, Intel Xeon).", "HSE06 relaxation in VASP (64 atoms): 545 s on 32 vCPUs (Intel Xeon).", "HSE06 force constants in VASP, 2 runs (64 atoms): 1,703 to 2,116 s each on 32 vCPUs (Intel Xeon).", "PBEsol relaxation in VASP, 2 runs (64 atoms): 129 to 192 s each on 16 vCPUs (AMD EPYC).", "PBEsol force constants in VASP (64 atoms): 553 s on 16 vCPUs (Intel Xeon)."]}